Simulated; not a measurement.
{"formula": "Ba2Cu3Ge5", "space_group": "Ibam", "property": "optical response and colour of a metal", "method": {"name": "r²SCAN", "program": "dft", "known_error": "In our tests on 21 metals, its reflectance near 633 nm missed the measured one by 4 percentage points in the median, but by 19 to 28 in copper, TiN and AuAl₂, and in an earlier test by 38 in VN."}, "notes": ["The spectrum is that of independent particles, without local fields or spin–orbit coupling. The free electrons' damping isn't calculated, but taken as 0.1 eV. The transitions between bands are smeared by 0.1 eV, and their lifetimes, which would smooth peaks and dips, are left out.", "A reflectance is a flat surface's at normal incidence, and the colour is that of its mirror reflection in daylight. They and ε are means over polarisations. The film is free-standing and has that mean ε, and the sunlight is AM1.5G. The sphere is far smaller than the wavelength, and a value for a range is a mean over photon energy.", "r²SCAN puts the filled d bands of Cu too high, so any transitions from them begin too low, in a true metal by some tenths of an eV.", "The lowest plasmon is taken as the first energy at which ε₁ rises through zero with an ε₂ under 2, or under 5 if that zero is sharp. The strongest peak of energy loss can lie far higher. Over 8 eV ε₁ often grazes zero, so the plasmon can be many eV wide, and another zero could have counted. Its energy hasn't been tested against measurement."], "values": {"unscreened_plasma_energy_of_free_electrons_eV": 3.61, "least_unscreened_plasma_energy_over_polarisations_eV": 2.77, "polarisation_of_plasmon_and_onset": "along c", "lowest_plasmon_eV": 12.5, "interband_onset_eV": null, "reflectance_percent": {"450 nm": 50, "550 nm": 51, "633 nm": 53, "650 nm": 53}, "permittivity_at_633_nm": {"ε1": -0.69, "ε2": 17}, "interband_ε2": {"0.5 eV": 79, "0.75 eV": 44, "1 eV": 33, "1.25 eV": 19, "1.5 eV": 18, "2 eV": 17, "3 eV": 13, "5 eV": 7.5}, "plasmonic_quality_−ε1/ε2_at_633_nm": 0.04, "colour_CIELAB": {"L*": 77, "a*": 1, "b*": 2, "C*": 2}, "sunlight_absorbed_by_an_opaque_piece_percent": 42, "daylight_through_a_10_nm_film_percent": 29, "width_of_hyperbolic_range_eV": 0.0, "absorption_of_a_small_sphere_in_water_um2_per_um3": {"400 to 700 nm": 16, "700 to 1350 nm": 6.2}, "mean_interband_ε2_from_800_to_2500_nm": 34}, "structure": {"cell": {"a": 10.431, "b": 12.573, "c": 6.232}, "sites": [["Ba", "8j", 0.2473, 0.375, 0], ["Cu", "4a", 0, 0, 0.25], ["Cu", "8j", 0.1186, 0.6281, 0], ["Ge", "4b", 0.5, 0, 0.25], ["Ge", "8g", 0, 0.2475, 0.25], ["Ge", "8j", 0.1319, 0.1187, 0]], "relaxed_in": "r²SCAN", "starting_structure": "a calculated one from the Alexandria database"}, "ground_state": {"method": "r²SCAN", "program": "dft", "energy_above_hull_meV_per_atom": 51, "magnetic_order": "none"}, "notes_on_the_results": {"notes": ["The free electrons' plasma energy is 3.61 eV (2.8 along a, 3.8 along b and 4.2 along c). The plasmon is given for light polarised along c, where the crystal conducts best. With the transitions between bands, the lowest plasmon lies at 12.50 eV, where that polarisation's ε₁ rises through zero and ε₂, with the free electrons' part, is 0.66.", "For light polarised along c, the ε₂ of the transitions between bands is already over 1 at 0.3 eV, the lowest energy that is looked at, so no onset is given. A clear window, in which it stays under 1 just above the plasmon, is looked for only where the plasmon lies under 5 eV.", "At 633 nm, by axis, ε is 7.1 + 15i along a, −3.3 + 18i along b and −5.9 + 19i along c. Depending on the polarisation, it reflects 44% along a, 56% along b and 60% along c, a contrast of 16 points.", "The absorption of a small sphere of it in water has no strong, clear peak between 0.5 and 5 eV, but rises to 71 μm² per μm³ by 5 eV. The sphere's plasmon needs ε₁ near −3.5 and a small ε₂.", "From 1.24 eV to 3.87 eV, ε₁ is negative for one polarisation and positive for another. But to count as hyperbolic it has to be larger in size than ε₂ in both, and no such range is 0.05 eV wide. Within that stretch it comes nearest at 1.56 eV, where ε is 7.2 + 13i along a, −8.9 + 19i along b and −10 + 21i along c."]}, "run_times": {"this_property": ["r²SCAN single point with independent-particle optics (20 atoms, 192 k-points, 96-point k-mesh for the optics, 285 bands, k·p interpolation between the k-points): 2.7 min on 16 vCPUs (Intel Xeon)."]}}